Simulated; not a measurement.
{"formula": "LiPdGaF6", "space_group": "P-31c", "property": "electric field gradients and quadrupole couplings", "method": {"name": "r²SCAN", "program": "dft", "known_error": "In our tests on 74 crystals, none a known magnet or with a U, 83 quadrupole couplings lay typically 10% from the measured ones, but small ones can be far off, and in four salts with nearly degenerate d orbitals Fe's Mössbauer splittings were mostly 1.6 to 3 times too large."}, "notes": ["The gradients are for atoms at rest. Vzz is the tensor's principal value of largest size. A coupling is the size of eQVzz/h, for the isotope's tabulated quadrupole moment Q (Stone, IAEA, INDC(NDS)-0833, 2021).", "The gradients are those of the magnetic state, whose order, uneven filling of the orbitals or slight distortion can give a site a gradient or an asymmetry that the structure's symmetry forbids. Where it makes a site's atoms differ, the largest is given. An NQR line leaves out the hyperfine field of that order, which would split it.", "The remaining notes are on the crystal's structure and ground state.", "r²SCAN can choose the wrong magnetic order, or give one to a crystal that really has none."], "caution": "The crystal's structure or ground state is in some doubt; see the notes after the results.", "structure": {"cell": {"a": 5.056, "c": 9.228}, "sites": [["Li", "2c", "1/3", "2/3", 0.25], ["Pd", "2b", 0, 0, 0], ["Ga", "2d", "2/3", "1/3", 0.25], ["F", "12i", 0.0149, 0.3622, 0.6364]], "relaxed_in": "r²SCAN", "starting_structure": "a calculated one from the Materials Project"}, "values": {"sites": {"Li": {"Vzz_1e21_V_per_m2": -0.036, "asymmetry": 0.0, "isotope": "7Li", "quadrupole_coupling_size_MHz": 0.035, "highest_NQR_line_MHz": 0.017}, "Pd": {"Vzz_1e21_V_per_m2": null}, "Ga": {"Vzz_1e21_V_per_m2": 1.0, "asymmetry": 0.0, "Vzz_axis": "along c", "isotope": "69Ga", "quadrupole_coupling_size_MHz": 4.14, "highest_NQR_line_MHz": 2.07}, "F": {"Vzz_1e21_V_per_m2": 10.7, "asymmetry": 0.62}}}, "ground_state": {"method": "r²SCAN", "program": "dft", "energy_above_hull_meV_per_atom": 0, "magnetic_order": "antiferromagnetic"}, "notes_on_the_results": {"notes": ["In 10²¹ V/m², Vzz comes out as −0.31 (asymmetry 0.00) at Pd. That isn't given as a value, since it's what is left of large parts that cancel, on which our codes have disagreed.", "By Löwdin's projections, Ga's p orbital along the axis of Vzz holds 0.36 electrons, and the two across it 0.38 each on average. These counts move charge from anions to cations, so they compare only between sites with like neighbours, and to about 0.03 electron. In our tests an imbalance of under 0.2 electron followed the gradient poorly.", "The remaining notes are on the crystal's structure and ground state.", "Without a U, the gap in r²SCAN of a compound with moments on an open d shell can be several times too narrow."]}, "run_times": {"this_property": ["r²SCAN single point with electric field gradients (18 atoms, 256 k-points, spin-polarised): 15 s on 16 vCPUs (AMD EPYC).", "r²SCAN single point (18 atoms, 256 k-points, spin-polarised): 20 s on 16 vCPUs (AMD EPYC).", "Together these used 9.3 vCPU-minutes."]}}